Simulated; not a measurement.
{"formula": "NaMnCrF6", "space_group": "P321", "property": "Bader charges", "method": {"name": "r²SCAN+U (U = 1.7 eV on Mn and 1 eV on Cr), with Bader's analysis of the density", "program": "our DFT code", "known_error": "In our tests on over 100 crystals, our DFT code's and VASP's mean charges of an element differed by 0.01 e in the median, and by about 0.3 e at most, in perchlorates, where our DFT code's match a calculation with all the electrons."}, "notes": ["A Bader charge is not an oxidation state: in a salt it's usually smaller, and in an alloy it also counts how the atoms share the space.", "Our own script averages the atoms' charges, and gives any maximum of the density on a bond between two like atoms of a non-metal or metalloid to those atoms.", "The remaining notes are on the crystal's structure and ground state.", "In our tests on five chlorides and bromides, the gap in r²SCAN with a U was up to 1.5 eV too narrow. We have tested no fluoride, whose gap may be several eV too narrow.", "r²SCAN+U can choose the wrong magnetic order, or give one to a crystal that really has none."], "caution": "The crystal's structure or ground state is in some doubt; see the notes after the results.", "values": {"mean_charges_e": {"Na": 0.91, "Mn": 1.67, "Cr": 2.05, "F": -0.77}, "mean_basin_volumes_Å3": {"Na": 8.2, "Mn": 10.3, "Cr": 7.5, "F": 15.0}}, "structure": {"cell": {"a": 8.988, "c": 4.983}, "sites": [["Na", "3e", 0.3699, 0, 0], ["Mn", "3f", 0.7014, 0, 0.5], ["Cr", "1a", 0, 0, 0], ["Cr", "2d", "1/3", "2/3", 0.4976], ["F", "6g", 0.097, 0.2011, 0.2214], ["F", "6g", 0.1305, 0.5911, 0.2858], ["F", "6g", 0.2248, 0.4595, 0.708]], "relaxed_in": "r²SCAN+U (U = 1.7 eV on Mn and 1 eV on Cr)", "starting_structure": "a measured one from the Crystallography Open Database"}, "ground_state": {"method": "r²SCAN+U", "program": "our DFT code", "energy_above_hull_meV_per_atom": 0, "magnetic_order": "ferrimagnetic", "kind_of_order_is_decided_in_this_method": false}, "notes_on_the_results": {"notes": ["The remaining notes are on the crystal's structure and ground state.", "The magnetic order is undecided, since the lowest states are too close to rank with confidence.", "The gap depends on the order: in r²SCAN+U and on the same k-points, another state, with opposed spins and no net moment, has a gap that is 0.10 eV wider."]}, "run_times": {"this_property": ["Our DFT code, r²SCAN+U single point with Bader charges (27 atoms, 144 k-points, spin-polarised): 73 s on 16 vCPUs (AMD EPYC)."]}}